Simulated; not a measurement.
{"material": "amorphous SiO₂/largely crystalline HfO₂ with an oxide layer of 50% Nb and 50% P", "family": "dipole layers between amorphous silica and largely crystalline hafnia", "design": {"dopant": "P", "codopant": "Nb", "share": 50}, "added_cations_1e14_per_cm2": {"Nb": 3.63, "P": 3.63}, "method": "Learned potentials made this structure. NEP89 quenched the two films, and PET-MAD relaxed them, and then, with every mass set to 25 u, melted the middle of the stack at 5000 K, held it at 3200 K for 4.5 ps, cooled it to 1400 K in 9 ps and then to 100 K, and relaxed it. r²SCAN at 500 eV (PAW, Γ point, dipole correction) then relaxed it for up to 12 steps, towards 0.12 eV/Å. Atoms tagged 0 stayed where the potentials put them, and those tagged 2 moved as one body. The undoped stacks' and crystalline oxides' values were calculated beforehand in the DFT code, with the same PAW files. A threshold shift is the vacuum step of a blank, which is the same stack with a layer of HfO₂, less this stack's. In trials with P alone, no chain of bonds joined the silica to the hafnia in 3 of 16 cells. The shift of such a cell is that of two separate faces with the oxide between them, and not of a bonded gate stack.", "check_against_measurements": "This method missed its check: for six elements, differences between mean shifts were 0.32 V off, where 0.25 was allowed and predicting no change gives 0.44. That supports a large change's direction, and not its size. The other quantities are unchecked. No measured shift was compared for Nb. No measured shift was compared for P.", "limits": "There is no silicon channel, gate metal or fixed charge, and the layer was put at the interface by hand. The potentials have no explicit long-range electrostatics. PET-MAD's energies favour large dipoles more than r²SCAN's do, so it probably exaggerates differences between layers. The slab's free faces can set its gap. The melt's height is fixed by an assumed volume for each oxide, which the added thickness mostly repeats.", "note": "This is one small glass. Its step scatters from glass to glass by 0.6 to 1.2 V, depending on the layer, so only the mean of many is a prediction. A state's shares are as the DFT code divides it among the atoms, and another division would give other shares.", "zero_of_the_shifts": "The blank only adds HfO₂ to HfO₂, which should shift nothing, yet its vacuum step lies 0.26 ± 0.05 V from that of the stack with no layer, for an unknown cause. So the zero of these shifts is unsure by about that much, and those from the blank were mostly more negative than the measured ones.", "threshold_shift_of_all_cells_V": {"mean": -0.368, "standard_error": 0.099, "cells": 125, "mean_from_the_stack_with_no_layer": -0.098}, "r2SCAN": {"vacuum_step_hafnia_less_silica_eV": -0.76, "slab_gap_eV": 2.995, "highest_filled_state_shares": {"O": 0.96, "Si": 0.0, "Hf": 0.04, "P": 0.0, "Nb": 0.0}, "lowest_empty_state_shares": {"O": 0.3, "Si": 0.01, "Hf": 0.02, "P": 0.01, "Nb": 0.66}, "threshold_shift_V": -0.295, "largest_force_left_eV_per_angstrom": 0.075, "dopants": {"Nb": {"effective_coordination_number": 4.91, "oxygen_bond_angstrom": 1.935, "share_of_its_oxygens_on_Si": 0.1, "share_of_its_oxygens_on_Hf": 0.7}, "P": {"effective_coordination_number": 3.96, "oxygen_bond_angstrom": 1.536, "share_of_its_oxygens_on_Si": 0.12, "share_of_its_oxygens_on_Hf": 0.62}}, "Si_O_Si_bridges": 46, "oxygens_on_one_Si": 4, "O_O_bonds": 0}, "structure_from_the_learned_potentials": {"cell_angstrom": [10.5, 10.5, 30.0], "elements": "O Si O O O Si Si Si Si O O Si O O Si O O Si O O O Si O O O O O Si Si Si O O O O O Si O Si O Si O O O Si Si O O O Si Si O O Si O Si O O O O O O Si O O Si O O O O O O Si Hf O O Hf O Hf O Hf O O Hf O Hf O O O O O Hf Hf Hf O O Hf O O O Hf O Hf O Hf O O O O Hf Hf Hf Hf O Hf O O O Hf O O O O O Hf O Hf O O O O Hf O O O O Hf O O O O O Hf O O O O O O P O O P Nb O Nb O O O O P P O O O Nb O O O Nb O O O", "tags": "0001011010000111101011011110001101000101110000011001111010000110010101112222112111222211111122212211222211112211122221122121221111122111212222111111111111111111111111111111", "positions_angstrom": [[9.705, 2.914, 5.237], [5.353, 4.503, 6.648], [2.316, 9.972, 5.762], [6.231, 3.63, 10.516], [0.91, 6.389, 7.578], [9.278, 6.175, 11.853], [5.123, 0.493, 12.953], [0.956, 6.766, 5.979], [1.646, 7.111, 11.578], [6.154, 0.969, 7.844], [7.594, 1.298, 5.675], [10.492, 2.656, 8.388], [0.578, 3.699, 7.292], [7.415, 8.558, 10.291], [4.972, 2.698, 10.915], [1.551, 7.288, 9.967], [2.072, 10.255, 10.378], [9.18, 1.547, 6.014], [5.336, 9.97, 9.92], [6.654, 5.392, 6.269], [1.194, 3.518, 11.574], [2.27, 10.003, 11.983], [1.204, 1.643, 8.766], [1.113, 0.083, 12.966], [8.15, 6.75, 12.923], [5.501, 1.84, 12.161], [9.327, 4.572, 11.996], [7.882, 5.614, 7.274], [3.874, 9.891, 6.299], [2.011, 6.292, 8.763], [0.168, 6.9, 12.217], [6.326, 6.235, 9.894], [5.508, 2.968, 6.131], [2.521, 5.802, 11.906], [10.183, 0.298, 5.664], [0.75, 9.684, 6.227], [4.953, 0.424, 5.596], [7.634, 7.159, 9.566], [9.308, 1.839, 7.612], [2.423, 4.425, 11.058], [10.052, 0.005, 10.048], [3.761, 3.631, 11.372], [0.666, 5.363, 5.155], [6.073, 1.426, 6.278], [3.725, 6.947, 6.461], [9.153, 5.271, 6.43], [5.13, 4.514, 8.269], [2.221, 4.839, 9.481], [10.114, 3.342, 11.295], [10.303, 4.247, 5.971], [4.221, 5.457, 6.004], [9.9, 3.375, 9.692], [0.947, 0.093, 9.229], [7.628, 0.582, 10.739], [6.316, 4.707, 9.348], [3.804, 10.355, 7.863], [9.588, 1.936, 11.865], [2.442, 7.147, 5.525], [4.506, 8.368, 6.224], [0.769, 9.697, 7.861], [0.193, 8.203, 5.762], [6.622, 9.823, 10.875], [6.086, 9.789, 12.421], [7.91, 7.113, 7.925], [4.909, 0.551, 8.812], [2.309, 8.404, 12.244], [7.689, 4.542, 8.495], [4.431, 1.85, 9.644], [3.37, 6.848, 8.057], [3.61, 0.15, 12.568], [8.917, 6.531, 10.331], [9.145, 0.479, 11.3], [0.872, 6.55, 24.406], [0.864, 2.548, 22.838], [0.872, 5.073, 23.022], [4.37, 1.296, 24.418], [10.297, 10.227, 17.89], [8.009, 4.712, 16.837], [2.622, 5.399, 24.838], [0.655, 2.175, 20.83], [3.729, 4.241, 16.28], [5.585, 7.138, 20.415], [6.119, 3.959, 23.312], [6.122, 0.148, 24.845], [0.868, 1.293, 24.418], [7.868, 10.326, 23.024], [7.175, 9.811, 20.312], [0.827, 5.833, 20.56], [7.07, 6.417, 17.94], [9.514, 8.063, 14.549], [6.22, 8.038, 16.867], [3.94, 1.95, 20.579], [7.87, 6.549, 24.409], [4.366, 7.796, 22.831], [0.87, 10.328, 23.017], [2.59, 4.867, 19.633], [2.619, 2.59, 24.792], [7.865, 2.549, 22.832], [10.415, 7.975, 18.893], [9.357, 1.392, 16.916], [6.122, 7.839, 24.786], [7.869, 1.297, 24.417], [4.371, 10.324, 23.029], [2.62, 3.957, 23.317], [6.408, 4.22, 20.992], [9.872, 9.01, 21.144], [2.214, 1.062, 20.695], [3.308, 2.802, 18.789], [6.12, 9.211, 23.314], [9.619, 9.214, 23.303], [9.035, 9.727, 19.466], [2.468, 2.789, 16.968], [9.97, 5.303, 17.552], [4.37, 6.544, 24.413], [2.614, 7.842, 24.784], [9.612, 2.593, 24.794], [7.866, 7.799, 22.824], [4.022, 8.438, 19.954], [2.876, 6.829, 19.876], [9.621, 5.404, 24.836], [4.369, 5.073, 23.023], [7.593, 9.282, 17.809], [9.62, 7.844, 24.774], [9.798, 5.014, 19.652], [4.366, 2.545, 22.833], [2.618, 9.21, 23.309], [0.796, 3.554, 19.405], [8.502, 2.982, 16.22], [8.046, 3.993, 18.905], [2.521, 9.008, 21.203], [0.987, 7.826, 20.72], [9.621, 0.149, 24.834], [6.12, 5.397, 24.837], [9.467, 3.698, 21.177], [0.668, 2.067, 17.052], [7.837, 2.532, 20.374], [2.615, 0.147, 24.837], [2.48, 8.931, 18.313], [7.869, 5.076, 23.021], [0.872, 7.798, 22.82], [6.117, 2.59, 24.787], [9.618, 3.961, 23.317], [4.509, 0.0, 20.026], [1.036, 9.466, 15.588], [8.036, 1.191, 18.592], [1.015, 4.42, 15.683], [9.497, 1.123, 20.511], [8.341, 6.268, 20.34], [0.833, 5.457, 16.733], [4.771, 6.549, 16.538], [1.921, 5.159, 17.783], [4.769, 0.415, 15.941], [10.29, 9.828, 14.129], [4.791, 9.399, 15.882], [6.64, 5.775, 19.845], [5.307, 0.885, 14.532], [8.539, 5.858, 15.224], [6.082, 4.382, 16.566], [9.166, 9.9, 12.509], [8.296, 7.136, 14.433], [4.784, 5.085, 16.99], [5.703, 0.897, 17.064], [3.416, 1.15, 16.157], [5.21, 8.904, 18.379], [6.207, 0.079, 18.914], [2.778, 3.673, 21.221], [0.924, 6.952, 16.412], [5.986, 1.854, 19.987], [0.975, 8.741, 17.376], [9.322, 0.499, 15.114], [7.066, 7.847, 14.96], [4.66, 5.072, 18.565]]}, "structure_after_r2SCAN": {"cell_angstrom": [10.5, 10.5, 30.0], "elements": "O Si O O O Si Si Si Si O O Si O O Si O O Si O O O Si O O O O O Si Si Si O O O O O Si O Si O Si O O O Si Si O O O Si Si O O Si O Si O O O O O O Si O O Si O O O O O O Si Hf O O Hf O Hf O Hf O O Hf O Hf O O O O O Hf Hf Hf O O Hf O O O Hf O Hf O Hf O O O O Hf Hf Hf Hf O Hf O O O Hf O O O O O Hf O Hf O O O O Hf O O O O Hf O O O O O Hf O O O O O O P O O P Nb O Nb O O O O P P O O O Nb O O O Nb O O O", "tags": "0001011010000111101011011110001101000101110000011001111010000110010101112222112111222211111122212211222211112211122221122121221111122111212222111111111111111111111111111111", "positions_angstrom": [[9.705, 2.914, 5.237], [5.353, 4.503, 6.648], [2.316, 9.972, 5.762], [6.256, 3.594, 10.5], [0.91, 6.389, 7.578], [9.289, 6.148, 11.808], [5.106, 0.441, 12.898], [0.956, 6.766, 5.979], [1.625, 7.095, 11.574], [6.154, 0.969, 7.844], [7.594, 1.298, 5.675], [10.492, 2.656, 8.388], [0.578, 3.699, 7.292], [7.439, 8.537, 10.27], [4.984, 2.689, 10.916], [1.542, 7.277, 9.965], [2.067, 10.212, 10.338], [9.18, 1.547, 6.014], [5.34, 9.935, 9.88], [6.654, 5.392, 6.269], [1.24, 3.395, 11.525], [2.257, 9.964, 11.94], [1.204, 1.643, 8.766], [1.058, 0.022, 12.872], [8.081, 6.688, 12.792], [5.492, 1.814, 12.156], [9.428, 4.558, 11.999], [7.882, 5.614, 7.274], [3.874, 9.891, 6.299], [2.011, 6.292, 8.763], [0.128, 6.963, 12.196], [6.338, 6.215, 9.907], [5.508, 2.968, 6.131], [2.429, 5.748, 11.919], [10.183, 0.298, 5.664], [0.75, 9.684, 6.227], [4.953, 0.424, 5.596], [7.645, 7.134, 9.56], [9.308, 1.839, 7.612], [2.419, 4.386, 11.043], [10.034, 0.022, 10.0], [3.804, 3.671, 11.351], [0.666, 5.363, 5.155], [6.073, 1.426, 6.278], [3.725, 6.947, 6.461], [9.153, 5.271, 6.43], [5.13, 4.514, 8.269], [2.212, 4.834, 9.476], [10.143, 3.29, 11.292], [10.303, 4.247, 5.971], [4.221, 5.457, 6.004], [9.898, 3.367, 9.693], [0.942, 0.093, 9.216], [7.601, 0.574, 10.694], [6.318, 4.691, 9.349], [3.804, 10.355, 7.863], [9.564, 1.899, 11.851], [2.442, 7.147, 5.525], [4.506, 8.368, 6.224], [0.769, 9.697, 7.861], [0.193, 8.203, 5.762], [6.625, 9.794, 10.835], [6.069, 9.743, 12.369], [7.91, 7.113, 7.925], [4.909, 0.551, 8.812], [2.336, 8.369, 12.225], [7.689, 4.542, 8.495], [4.423, 1.833, 9.658], [3.37, 6.848, 8.057], [3.587, 0.137, 12.506], [8.936, 6.472, 10.279], [9.118, 0.454, 11.254], [0.752, 6.35, 24.17], [0.744, 2.347, 22.601], [0.752, 4.873, 22.786], [4.25, 1.096, 24.182], [10.169, 10.036, 17.66], [7.894, 4.504, 16.617], [2.502, 5.199, 24.602], [0.55, 1.964, 20.604], [3.617, 4.017, 16.077], [5.531, 6.898, 20.258], [5.999, 3.759, 23.076], [6.002, -0.053, 24.608], [0.748, 1.092, 24.181], [7.748, 10.126, 22.787], [7.089, 9.595, 20.141], [0.729, 5.625, 20.309], [6.945, 6.217, 17.728], [9.364, 7.967, 14.494], [6.055, 7.832, 16.705], [3.827, 1.731, 20.377], [7.75, 6.348, 24.172], [4.247, 7.596, 22.594], [0.75, 10.128, 22.78], [2.496, 4.658, 19.408], [2.499, 2.389, 24.556], [7.745, 2.349, 22.596], [10.289, 7.776, 18.667], [9.223, 1.223, 16.733], [6.002, 7.638, 24.549], [7.749, 1.097, 24.18], [4.251, 10.124, 22.793], [2.5, 3.757, 23.08], [6.315, 3.995, 20.759], [9.76, 8.804, 20.919], [2.104, 0.851, 20.458], [3.207, 2.592, 18.576], [6.0, 9.01, 23.077], [9.499, 9.013, 23.066], [8.929, 9.515, 19.25], [2.335, 2.603, 16.78], [9.863, 5.1, 17.32], [4.251, 6.343, 24.177], [2.494, 7.641, 24.547], [9.492, 2.393, 24.558], [7.746, 7.598, 22.587], [3.951, 8.196, 19.87], [2.809, 6.604, 19.702], [9.501, 5.204, 24.6], [4.249, 4.872, 22.786], [7.441, 9.082, 17.617], [9.5, 7.644, 24.537], [9.711, 4.786, 19.418], [4.247, 2.345, 22.597], [2.499, 9.01, 23.072], [0.698, 3.331, 19.165], [8.401, 2.8, 15.969], [7.945, 3.785, 18.67], [2.382, 8.806, 20.988], [0.87, 7.62, 20.489], [9.501, -0.051, 24.598], [6.0, 5.197, 24.6], [9.365, 3.483, 20.942], [0.524, 1.903, 16.85], [7.717, 2.323, 20.162], [2.495, -0.053, 24.601], [2.342, 8.736, 18.18], [7.75, 4.876, 22.784], [0.752, 7.598, 22.583], [5.997, 2.39, 24.551], [9.498, 3.761, 23.081], [4.423, -0.238, 19.91], [1.003, 9.293, 15.399], [7.897, 0.985, 18.393], [0.893, 4.277, 15.416], [9.402, 0.911, 20.276], [8.27, 6.049, 20.111], [0.725, 5.271, 16.504], [4.652, 6.321, 16.332], [1.806, 4.938, 17.558], [4.63, 0.236, 15.824], [10.239, 9.682, 14.002], [4.638, 9.226, 15.727], [6.567, 5.557, 19.625], [5.269, 0.764, 14.486], [8.396, 5.726, 15.058], [5.973, 4.156, 16.376], [9.12, 9.796, 12.382], [8.167, 7.032, 14.316], [4.673, 4.86, 16.789], [5.516, 0.705, 16.983], [3.267, 0.954, 15.976], [5.063, 8.662, 18.239], [6.08, -0.154, 18.765], [2.661, 3.464, 20.991], [0.827, 6.77, 16.224], [5.872, 1.628, 19.805], [0.879, 8.558, 17.19], [9.236, 0.34, 14.941], [6.905, 7.705, 14.799], [4.556, 4.855, 18.362]]}, "run_times": ["melt and quench of 2 cells with the learned potential PET-MAD, 64 runs (172 atoms): 2,159 to 6,848 s each on 4 vCPUs (AMD EPYC, Intel Xeon).", "r²SCAN relaxation, 127 runs (172 atoms): 137 to 785 s each on 16 vCPUs (AMD EPYC, Intel Xeon).", "HSE06 single point, 4 runs (172 atoms): 536 to 922 s each on 16 vCPUs (AMD EPYC, Intel Xeon)."]}